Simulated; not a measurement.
{"formula": "Sr2Pb2Cu2RuO8Cl", "space_group": "P4/mmm", "property": "magnetic ground state among collinear orders", "method": {"name": "r²SCAN+U (U = 3 eV on Cu)", "program": "dft", "known_error": "It can choose the wrong order, or give one to a crystal that really has none, and on three antiferromagnets of divalent Cu in our tests, r²SCAN with a U made the strongest coupling 1.3 to 1.9 times the measured one. Its competing phases and elements may have used any of our builds. Put on one zero, their energies agreed within 0.13 meV per atom in nine of ten, but about one magnetic run in fifty ended in another state."}, "notes": ["The moments are spins alone, and a site's is that within a sphere whose radius is about 0.4 of its atom's shortest bond. That holds only a third to three quarters of a 4d or 5d ion's spin.", "A label such as O2 counts that element's sites, in the structure's order.", "The values with spin–orbit coupling rest on a further run, with no atom moved and the spins started along c. All the others leave it out.", "The magnetic orders were compared without spin–orbit coupling, which is strong on Ru, and can change which is lowest.", "Where Cu is beyond divalent, the gap and the moments can be false: r²SCAN with a U gave both to LaCuO₃, whose films are paramagnetic metals (Wang et al., arXiv:2504.07369, 2025)."], "caution": "Some of these results are doubtful; see the notes after them.", "values": {"magnetic_order": "antiferromagnetic", "kind_of_order_is_decided_in_this_method": true, "net_moment_μB_per_formula_unit": 0.0, "site_moments_μB": {"Cu": [0.62, -0.62], "Ru": [1.42, -1.42], "O2": [0.17, -0.17]}, "with_spin_orbit": {"sizes_of_spin_moments_μB": {"Cu": 0.62, "Ru": 1.41, "O": {"from": 0.0, "to": 0.17}}}, "without_it_on_the_same_k_points": {"sizes_of_spin_moments_μB": {"Cu": 0.62, "Ru": 1.42, "O": {"from": 0.0, "to": 0.17}}}, "list_of_orders": [{"order": "spins opposed in all of the Cu–Cu pairs at 3.89 Å, all of the Ru–Ru pairs at 3.89 Å, none of the Cu–Ru pairs at 4.06 Å and none of the Cu–Cu pairs at 7.14 Å", "energy_meV_per_magnetic_atom": -95}, {"order": "spins opposed in all of the Cu–Cu pairs at 3.89 Å, all of the Ru–Ru pairs at 3.89 Å, none of the Cu–Ru pairs at 4.06 Å and all of the Cu–Cu pairs at 7.14 Å", "energy_meV_per_magnetic_atom": -94}, {"order": "spins opposed in all of the Cu–Cu pairs at 3.89 Å, all of the Ru–Ru pairs at 3.89 Å, all of the Cu–Ru pairs at 4.06 Å and none of the Cu–Cu pairs at 7.14 Å", "energy_meV_per_magnetic_atom": -94}, {"order": "the ground state's order (spins opposed in all of the Cu–Cu pairs at 3.89 Å, all of the Ru–Ru pairs at 3.89 Å, all of the Cu–Ru pairs at 4.06 Å and all of the Cu–Cu pairs at 7.14 Å)", "energy_meV_per_magnetic_atom": -94}, {"order": "parallel spins", "energy_meV_per_magnetic_atom": 0}, {"order": "Cu opposed to Ru (spins opposed in none of the Cu–Cu pairs at 3.89 Å, none of the Ru–Ru pairs at 3.89 Å, all of the Cu–Ru pairs at 4.06 Å and none of the Cu–Cu pairs at 7.14 Å)", "energy_meV_per_magnetic_atom": 0.9}]}, "structure": {"cell": {"a": 3.877, "c": 15.343}, "sites": [["Sr", "2g", 0, 0, 0.1449], ["Pb", "2g", 0, 0, 0.3751], ["Cu", "2h", 0.5, 0.5, 0.269], ["Ru", "1c", 0.5, 0.5, 0], ["O", "2f", 0, 0.5, 0], ["O", "2h", 0.5, 0.5, 0.1255], ["O", "4i", 0, 0.5, 0.2788], ["Cl", "1d", 0.5, 0.5, 0.5]], "relaxed_in": "r²SCAN+U (U = 3 eV on Cu)", "starting_structure": "a calculated one from the Materials Project"}, "ground_state": {"method": "r²SCAN+U", "program": "dft", "energy_above_hull_meV_per_atom": 20}, "notes_on_the_results": {"notes": ["By their coarse meshes of k-points, the list's energies can be several meV off.", "The crystal's relaxation began in space group Amm2 with 16 atoms in the primitive cell, and ended within 0.03 Å of the higher symmetry of space group P4/mmm.", "Spins are opposed in all of the Cu–Cu pairs at 3.88 Å and in all of the Ru–Ru pairs at 3.88 Å. The pairs that O bridges at over 140° are Cu–O–Cu at 3.88 Å (171°), all opposed; Ru–O–Ru at 3.88 Å (180°), all opposed; and Cu–O–Ru at 4.13 Å (180°), all opposed.", "This is the lowest state found from 14 collinear starts. The list's distances and energies, per Cu or Ru atom, are from rougher runs with fewer k-points, on the structure relaxed from parallel spins. With the two compared states relaxed and with the full k-points, this state lies 122 meV per Cu or Ru atom below parallel spins. The order that is lowest in the list ends 0.3 meV per Cu or Ru atom above this one. The list leaves out further states, from −35 up.", "The electrons with a U may settle in several states, and this is the lowest that a search found in this cell.", "The ground state's band edges weren't searched for again with spin–orbit coupling, so its gap with that may be too wide.", "The crystal has moments on Ru, which has no U, and in our tests on such compounds the gap in r²SCAN+U was typically a third of HSE06's."]}}